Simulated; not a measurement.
{"formula": "C6H12CuN2O8", "space_group": "Fdd2", "property": "magnetic ground state among collinear orders", "method": {"name": "r²SCAN+rVV10", "program": "dft", "known_error": "On insulators without a U in our tests, it told rightly whether a magnet has a net moment or is an antiferromagnet in 124 of 135, missed measured ordered moments by 0.4 μB on average, and gave an order to 9 of 22 that really have none. Its competing phases and elements may have used any of our builds. Put on one zero, their energies agreed within 0.13 meV per atom in nine of ten, but about one magnetic run in fifty ended in another state."}, "notes": ["The moments are spins alone, and a site's is that within a sphere whose radius is about 0.4 of its atom's shortest bond.", "A label such as O1 counts that element's sites, in the structure's order.", "r²SCAN binds monovalent Cu in oxides too weakly against divalent Cu and the metal, by about 0.1 eV for each Cu atom in our test against measurement. So it makes Cu₂O unstable against CuO and Cu, though the real one is stable.", "Without a U, the gap in r²SCAN+rVV10 of a compound with moments on an open d shell can be several times too narrow."], "caution": "Some of these results are doubtful; see the notes after them.", "structure": {"cell": {"a": 13.39, "b": 16.293, "c": 9.045}, "sites": [["N", "16b", 0.0702, 0.1015, 0], ["H", "16b", -0.005, 0.0889, 0.0068], ["H", "16b", 0.0495, 0.2946, 0.9872], ["H", "16b", 0.0677, 0.2566, 0.4984], ["H", "16b", 0.0831, 0.1343, 0.9025], ["H", "16b", 0.0905, 0.1355, 0.0921], ["H", "16b", 0.1072, 0.0457, 1.0018], ["Cu", "8a", 0, 0, 0.4944], ["C", "16b", 0.0318, 0.1968, 0.4949], ["C", "16b", 0.0526, 0.1525, 0.6392], ["C", "16b", 0.0619, 0.1513, 0.3567], ["O", "16b", 0.037, 0.0758, 0.6506], ["O", "16b", 0.0365, 0.0773, 0.3383], ["O", "16b", 0.0826, 0.1946, 0.7462], ["O", "16b", 0.1112, 0.1894, 0.2592]], "relaxed_in": "r²SCAN+rVV10", "starting_structure": "a measured one from the Crystallography Open Database"}, "values": {"magnetic_order": "ferromagnetic", "kind_of_order_is_decided_in_this_method": false, "net_moment_μB_per_formula_unit": 1.0, "magnetisation_T": 0.047, "site_moments_μB": {"Cu": 0.7, "O1": 0.05, "O2": 0.05}, "list_of_orders": [{"order": "parallel spins", "energy_meV_per_magnetic_atom": 0}, {"order": "spins opposed in 1/4 of the Cu–Cu pairs at 5.74 Å", "energy_meV_per_magnetic_atom": 0.4}, {"order": "spins opposed in half of the Cu–Cu pairs at 5.74 Å", "energy_meV_per_magnetic_atom": 0.8}, {"order": "spins opposed in 3/4 of the Cu–Cu pairs at 5.74 Å", "energy_meV_per_magnetic_atom": 1.2}, {"order": "spins opposed in all of the Cu–Cu pairs at 5.74 Å", "energy_meV_per_magnetic_atom": 1.6}]}, "ground_state": {"method": "r²SCAN+rVV10", "program": "dft", "energy_above_hull_meV_per_atom": 82}, "notes_on_the_results": {"notes": ["By their coarse meshes of k-points, the list's energies can be several meV off.", "The magnetic order is undecided, since the lowest states are too close to rank with confidence. One of them has opposed spins and no net moment, and the values are for another.", "This is the lowest state found from six collinear starts. The list's distances and energies, per Cu, are from rougher runs with fewer k-points, on the structure relaxed from parallel spins. With the full k-points, and relaxed only where that promised a gain, the best other state lies 0.4 meV per Cu higher. The list leaves out the state without moments, which lies at +543."]}}